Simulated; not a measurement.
{"formula": "Mg3ZnO4", "space_group": "Cm", "property": "point defect", "of": {"defect": "Co on Mg's site", "site": ["Mg", "2a", 0.2488, 0, 0.915]}, "method": {"name": "r²SCAN supercell at one k-point, searched from several starting structures in PBEsol, relaxed in VASP, given its energies by single points in our DFT code, corrected for its size, and set against HSE06's band edges", "program": "VASP 6.6.1 for the supercells' structures, with our DFT code for their energies, our DFT code for the band edges and the permittivity, and pydefect 0.10.1 for the correction", "known_error": "Twenty-nine levels of Ti to Cu, nearly all in tetrahedral semiconductors, were 0.2 eV from measured ones on average, but both in gaps of over 3.5 eV were 0.8 too high; formation energies were 0.5 eV off for Schottky and Frenkel pairs, nearly all in halides, and a like calculation of neutral oxygen vacancies was 0.8 eV off. All those tests but the oxygen vacancies' had VASP's energies for the supercells, and not our DFT code's. The cells weren't relaxed again in our DFT code, which would usually change the energies only slightly. A capture's relaxation and emission peak are more sensitive to that."}, "notes": ["Where Co has a partly filled d or f shell, its levels are less sure, since r²SCAN misplaces such a shell.", "The remaining notes are on the crystal's structure and ground state.", "The gap in r²SCAN is typically 20 to 30% too narrow, by our tests."], "caution": "Some of these results are doubtful; see the notes after them.", "values": {"host_band_gap_eV": 4.32, "stable_charges": [2, 1, 0], "transition_levels": [{"charges": "+2/+1", "above_valence_band_eV": 0.47, "below_conduction_band_eV": 3.85}, {"charges": "+1/0", "above_valence_band_eV": 2.04, "below_conduction_band_eV": 2.28}], "formation_energy_with_fermi_level_at_valence_band_top_eV": {"+2": -2.42, "+1": -1.95, "0": 0.09}, "formation_energy_with_fermi_level_in_mid_gap_eV": 0.09, "growth_for_these_energies": {"favours_the_defect": "most", "chemical_potentials_from_elements_at_0_K_eV": {"Co": 0.0, "Mg": -3.54}, "in_equilibrium_with": ["the phases into which the crystal would decompose, in its place", "elemental Co", "solid ZnCo₂O₄ from the Materials Project"]}, "unpaired_electrons": {"+2": 5, "+1": 4, "0": 3}, "capture_of_a_carrier": {"charge_before": 1, "captures": "electron", "zero_phonon_line_eV": 2.28, "relaxation_energy_eV": 0.9, "mean_phonon_energy_meV": 74, "huang_rhys_factor": 12.2, "classical_barrier_to_nonradiative_capture_eV": 0.53, "emission_peak_if_radiative_eV": 1.38, "emission_width_at_300_K_eV": 0.64}}, "structure": {"cell": {"a": 11.656, "b": 3.274, "c": 5.655, "beta": 119}, "sites": [["Mg", "2a", 0, 0, 0], ["Mg", "2a", 0.2488, 0, 0.915], ["Mg", "2a", 0.498, 0, 0.5028], ["Zn", "2a", 0.7461, 0, 0.4172], ["O", "2a", 0.0554, 0, 0.723], ["O", "2a", 0.3032, 0, 0.3046], ["O", "2a", 0.5503, 0, 0.2197], ["O", "2a", 0.8053, 0, 0.8086]], "relaxed_in": "r²SCAN", "starting_structure": "an ordered model of a disordered alloy, made by putting other elements into a structure from the Materials Project or the Crystallography Open Database and relaxing it with the learned potential PET-OMat"}, "ground_state": {"method": "r²SCAN", "program": "our DFT code", "energy_above_hull_meV_per_atom": 82, "magnetic_order": "none"}, "notes_on_the_results": {"notes": ["Charges from +3 to −1 were calculated, in a supercell of 72 atoms whose images lie 9.8 Å apart. There, at one mean-value k-point, away from Γ, VASP relaxed 26 defect structures with PBEsol, and then, with r²SCAN, the best at each charge that the defect held. A relaxation stops, often at its first step in the second functional, once it is predicted to gain under 4 meV more in the first or 8 meV in the second, and that gain is counted. One that runs out of steps may have up to 50 meV left. The size correction (after Kumagai and Oba) uses a static permittivity of 5.9 to 7.2 by axis. Of three sites it is on the one that is lowest at a charge of +1, by 0.07 and 0.11 eV in PBEsol. Its other charges were started only there, and on another site its levels may differ.", "Aligned by the mean electrostatic potential, HSE06's valence-band top lies 0.88 eV below r²SCAN's, and its conduction-band bottom 0.25 eV above r²SCAN's, whose gap is 3.20 eV with the supercell's settings. Unless it is said below, a deep level stays put while those edges move, so its depth changes by that edge's shift.", "The formation energies and levels are from single points in our DFT code with r²SCAN, at the same k-point, on the structures that VASP relaxed: the perfect cell's and the defect's at charges of +3, +2, +1, 0 and −1. The elements' energies are our DFT code's too, as the chemical potentials are. The structures, the spins, the orbitals that decide which states count and the relaxation that follows a capture are VASP's. So are r²SCAN's own gap and band edges above, and the energy by which the perfect crystal traps a carrier, which therefore compares only roughly with the energies here.", "At a charge of +1, with four unpaired electrons and 78% of the atoms' spin on one Co, it has 4 O at 1.87 to 1.91 Å, where Mg had 4 O at 1.97 Å. At a charge of 0, with three unpaired electrons and 91% of the atoms' spin on one Co, it has 4 O at 1.99 Å, where Mg had 4 O at 1.97 Å. At a charge of +2, with five unpaired electrons and 66% of the atoms' spin on one Co, it has 4 O at 1.83 Å, where Mg had 4 O at 1.97 Å.", "These energies put the crystal 82 meV per atom above its competing phases of other formulas, so it is taken as level with them, which narrows the chemical potentials' range or fixes them.", "At a charge of +1 the defect can capture an electron from the conduction-band bottom, which frees 2.28 eV. The atoms then move, by 1.1 amu^½ Å in mass-weighted distance, and give 0.90 eV to phonons, so the emission peaks at 1.38 eV. Of that relaxation, 0.34 eV is the correction for the cell's size, mostly for the ions' polarisation beyond it. The motion and its forces are only those within the cell. By the forces that set off that motion, the phonons' mean energy is 74 meV, and so the Huang–Rhys factor is 12. That makes the band 0.61 eV wide at half its height in the cold, and 0.64 eV at 300 K. The two states' parabolas cross 0.53 eV up, which is the classical barrier to capture without light. Any error in HSE06's gap passes into these energies. Stiff modes rule the phonons' mean energy, so the Huang–Rhys factor is a lower bound. This isn't the light of a transition within Co's own d or f shells, which wasn't calculated. In our tests in GaN, this method's emission peaks were 0.15 to 0.9 eV too low.", "With the Fermi level at the valence-band top, the formation energy is −1.00 eV at a charge of +3 and 7.03 eV at −1. By these runs those charges are never stable, and in a larger cell the defect may not keep them.", "O₂ is taken as no richer than at 1000 K and 1 bar, and all else is at 0 K. With the Fermi level less than 1.95 eV above the valence-band top its energy is below zero, so it would form until it had pushed the Fermi level back. No growth is in equilibrium with so unstable a crystal. Its own atoms' chemical potentials are on average 0.08 eV higher than those that are used, and one element's may be several times that, which would shift the formation energies, but not the levels.", "The level (+2/+1) lies inside r²SCAN's own valence band, and would leave the gap if it moved with that edge to HSE06's. By this method, the last hole at a charge of +2 is bound hardly more deeply, if at all, than one that traps itself in the perfect crystal, which gains 0.32 eV with its self-interaction avoided. So it may belong or pass to the host, and that charge may not be stable. Only the nearest neighbours are listed, so longer bonds may be left out. HSE06 often makes so wide a gap too narrow, by a few tenths of an eV or, in the widest, by over 2 eV, so levels may lie further from one edge or both than is given, and one just inside the true gap may be missed. The edges' error also passes into the formation energies of charged states, and of those with a shallow or localised carrier.", "The remaining notes are on the crystal's structure and ground state.", "Another structure of this formula, one from the Materials Project in space group Pm-3m, lies 60 meV per atom below the crystal."]}, "run_times": {"this_property": ["Our DFT code, r²SCAN single point, 7 runs: from 5 s (8 atoms, 96 k-points) to 93 s (72 atoms, 1 k-point, spin-polarised, charged cell) on 4 vCPUs, summing to 6.7 min.", "Our DFT code, HSE06 single point (8 atoms, 48 k-points): 14 s on 16 vCPUs (AMD EPYC).", "Our DFT code, r²SCAN single point with band energies (8 atoms, 225 k-points, bands at 4 k-points): 7 s on 4 vCPUs (AMD EPYC).", "Our DFT code, r²SCAN DFPT Γ-point phonons, permittivity and Born charges with their ground state (8 atoms, 96 k-points, further k-points of its own for the field's response): 18 s on 16 vCPUs (Intel Xeon).", "pydefect, finite-size charge corrections, 27 runs: 2 to 3 s each on 4 vCPUs, summing to 63 s.", "Its runs, timed or not, include those on the perfect crystal, and any on an element, but not those behind its hull of competing phases."]}}